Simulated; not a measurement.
{"conductor": "Ru (hcp)", "boundary": "(11-25)[1-100] symmetric tilt boundary", "disorientation_deg": 64, "series": ["The resistance of grain boundaries in Ru (hcp): symmetric tilt about [1-100]", "The resistance of the (11-25)[1-100] symmetric tilt boundary in hcp conductors"], "method": "Landauer transmission at zero bias between two semi-infinite perfect crystals, from plane-wave PAW DFT in our DFT code, in r²SCAN, PBEsol and LAK (the meta-GGA of Lebeda, Aschebrock and Kümmel), all on one structure. The junction's potential comes from a slab of 133 atoms, with about 15 Å or more of each crystal, k-points that span 38 Å or more, a Gaussian smearing of 0.1 eV and no search for lower electronic states. The program then solved that slab again with Fermi–Dirac occupations at 300 K, on k-points that it chose for an error of 1% in the resistance (130 inequivalent ones in r²SCAN, where the table of runs counts the first run's). Each crystal's potential comes from a bulk run of its own. The plane waves fade out smoothly around 450 eV in r²SCAN, 360 eV in PBEsol and 570 eV in LAK. The conductance per area, G, is averaged over the electrons' energies at 300 K, with the atoms at rest, and is summed over 490 inequivalent k-points in r²SCAN, which the program refined. With G₁ and G₂ the perfect crystals' ballistic conductances, the specific resistance is 1/G − (1/G₁ + 1/G₂)/2, a formula that takes the arriving electrons' directions to be randomised. 1 fΩ m² is 10⁻¹⁵ Ω m².", "structure_found_by": "The clean boundary is flat, ordered and at 0 K. 964 trials on interatomic potentials, ranked by the learned potential PET-MAD, proposed its forms. r²SCAN relaxed the best in a periodic bicrystal, whose boundaries are about 12 Å apart, and this is the lowest that ended soundly, or the simplest that ties with it. It was then set between two perfect crystals at r²SCAN's lattice, which were held at the offset of that bicrystal's grains, and r²SCAN relaxed the 18 Å between them again, in a slab with about 7 Å or more of each.", "tests": "On 15 ordered grain boundaries in 11 conductors, 25 Å of each crystal in the slab changed the resistance by at most 0.5%. Relaxing a region about 10 Å thicker around each of those boundaries changed its resistance by at most 2%. As a second code, SIESTA with TBtrans repeated 200 of our smaller ordered boundaries in PBEsol, on the same structures and by the same formula. Of those, 95 had a guest, and 183 were drawn at random. It gave no result on 2 more. Our DFT code's whole resistance differed from SIESTA's by a median 1.3%, and by at most 20%.", "lab_check": "This method missed its lab check. As a share of what measured polycrystals show for each boundary crossed, which is itself uncertain by up to twofold, the median resistance of clean coincidence boundaries was about 90% in Al, 20% in Cu and 20% in Ni. Against less certain measurements it was about 50% in Au and 80% in Mo. Aluminium's coherent twin resisted 9 times as much as in its one measurement, in each of two programs. Earlier studies by this method missed too, as real boundaries in bulk metals resisted more than the calculated ones.", "doubts": ["Some of these results are doubtful; see the notes after them."], "results": {"r²SCAN": {"specific_resistance_fOhm_m2": 0.639, "conductance_per_fOhm_m2": 0.8295, "perfect_crystal's_ballistic_conductance_per_fOhm_m2": 1.76, "percent_of_channels_reflected": 53.0, "program's_estimate_of_the_k_sum's_error_in_the_conductance_percent": 0.8}, "PBEsol": {"specific_resistance_fOhm_m2": 0.641, "conductance_per_fOhm_m2": 0.826, "perfect_crystal's_ballistic_conductance_per_fOhm_m2": 1.76, "percent_of_channels_reflected": 53.0, "program's_estimate_of_the_k_sum's_error_in_the_conductance_percent": 0.8}, "LAK": {"specific_resistance_fOhm_m2": 0.643, "conductance_per_fOhm_m2": 0.8279, "perfect_crystal's_ballistic_conductance_per_fOhm_m2": 1.77, "percent_of_channels_reflected": 53.2, "program's_estimate_of_the_k_sum's_error_in_the_conductance_percent": 0.8}}, "range_across_methods_as_percent_of_their_mean": 0.7, "resistivity_that_one_such_boundary_across_a_line_every_10_nm_would_add_uOhm_cm": {"r²SCAN": 6.39, "PBEsol": 6.41, "LAK": 6.43}, "copper_calculated_likewise": {"boundary": "Σ5 (210)[001] symmetric tilt boundary", "specific_resistance_fOhm_m2": {"r²SCAN": 0.142, "PBEsol": 0.14, "LAK": 0.146}, "this_boundary's_over_that": {"r²SCAN": 4.5, "PBEsol": 4.6, "LAK": 4.4}}, "the_boundary": {"about": "In r²SCAN, for the clean boundary in the periodic bicrystal. A bond joins atoms within 3.24 Å. An atom is disturbed if its neighbours lie, as a root mean square, over a tenth of the shortest bond from their places in either grain.", "lattice_constants_A": [2.704, 2.704, 4.262], "energy_J_m2": 2.145, "excess_volume_A3_per_A2": 0.32, "repeat's_area_A2": 37.4, "the_boundary's_plane_is": "a mirror", "disturbed_atoms_per_nm2": 29.4, "net_bonds_missing_per_nm2": 16.0, "shortest_distances_A": {"bicrystal": {"Ru–Ru": 2.29}, "bulk": {"Ru–Ru": 2.64}}}, "its_electrons": {"method": "r²SCAN", "percent_reflected_at_0.15_eV_below_the_Fermi_level_at_it_and_0.15_eV_above": [54, 53, 52], "least_and_most_Bader_charge_e": {"between_the_crystals": {"Ru": [-0.04, 0.02]}, "in_the_lower_crystal": {"Ru": 0.0}}}, "structure": {"repeat_in_the_plane_A": [[4.6836, 0.0, 0.0], [-2.3418, 7.9918, 0.0]], "lower_crystal": {"fills_the_heights_below_A": 3.226, "vectors_A": [[4.6836, 0.0, 0.0], [2.3418, 7.9918, 0.0], [2.3418, 1.1437, 0.7211]], "atoms_A": [["Ru", 0.39, 6.845, 4.127], ["Ru", 1.952, 5.708, 5.93]]}, "atoms_between_A": [["Ru", 2.734, 5.7, 3.405], ["Ru", -0.395, 2.271, 3.769], ["Ru", 0.392, 6.837, 4.136], ["Ru", 1.952, 3.413, 4.487], ["Ru", 0.393, -0.017, 4.859], ["Ru", -0.392, 4.561, 5.206], ["Ru", 2.728, 1.137, 5.564], ["Ru", 1.953, 5.695, 5.94], ["Ru", 0.4, 2.274, 6.279], ["Ru", -0.381, 6.85, 6.66], ["Ru", 2.717, 3.433, 6.993], ["Ru", 1.938, 7.971, 7.365], ["Ru", 0.392, 4.564, 7.771], ["Ru", 1.966, 1.141, 8.108], ["Ru", 2.762, 5.702, 8.456], ["Ru", -0.445, 2.27, 8.73], ["Ru", 0.377, 6.862, 9.231], ["Ru", 2.012, 3.442, 9.549], ["Ru", 0.414, 0.013, 9.831], ["Ru", -0.404, 4.643, 10.339], ["Ru", 2.682, 1.174, 10.692], ["Ru", 1.977, 5.736, 10.945], ["Ru", 0.388, 2.32, 11.077], ["Ru", 2.002, 7.95, 12.221], ["Ru", 2.739, 3.424, 12.221], ["Ru", -0.255, 6.613, 12.221], ["Ru", 0.388, 2.32, 13.365], ["Ru", 1.977, 5.736, 13.497], ["Ru", 2.682, 1.174, 13.75], ["Ru", -0.404, 4.643, 14.103], ["Ru", 0.414, 0.013, 14.61], ["Ru", 2.012, 3.442, 14.893], ["Ru", 0.377, 6.862, 15.21], ["Ru", -0.445, 2.27, 15.712], ["Ru", 2.762, 5.702, 15.986], ["Ru", 1.966, 1.141, 16.333], ["Ru", 0.392, 4.564, 16.671], ["Ru", 1.938, 7.971, 17.077], ["Ru", 2.717, 3.433, 17.449], ["Ru", -0.381, 6.85, 17.782], ["Ru", 0.4, 2.274, 18.162], ["Ru", 1.953, 5.695, 18.502], ["Ru", 2.728, 1.137, 18.878], ["Ru", -0.392, 4.561, 19.236], ["Ru", 0.393, -0.017, 19.583], ["Ru", 1.952, 3.413, 19.955], ["Ru", 0.392, 6.837, 20.305], ["Ru", -0.395, 2.271, 20.673], ["Ru", 2.734, 5.7, 21.036]], "upper_crystal": {"fills_the_heights_above_A": 21.216, "vectors_A": [[-4.6836, 0.0, 0.0], [-2.3418, -7.9918, 0.0], [-2.3418, -1.1437, 0.7211]], "atoms_A": [["Ru", 1.952, 1.147, 16.348], ["Ru", 0.39, 2.284, 18.151]]}}, "notes_on_the_results": {"doubts": ["In the transmission's longer slab r²SCAN leaves a force of 0.15 eV/Å on a relaxed atom."]}, "run_times": ["r²SCAN relaxation between two leads, in our DFT code (87 atoms): 16 s on one H100.", "r²SCAN transmission in our DFT code (133 atoms): 301 s on one H200.", "PBEsol transmission in our DFT code (133 atoms): 324 s on one H100.", "LAK transmission in our DFT code (133 atoms): 402 s on one H200."]}